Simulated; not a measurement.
{"formula": "HfPt", "space_group": "Pnma", "property": "electric field gradients and quadrupole couplings", "method": {"name": "r²SCAN", "program": "dft", "known_error": "These runs use's own PAW data, which differ from the ground state's."}, "notes": ["The gradients are for atoms at rest. Vzz is the tensor's principal value of largest size. A coupling is the size of eQVzz/h, for the isotope's tabulated quadrupole moment Q (Stone, IAEA, INDC(NDS)-0833, 2021).", "Spin–orbit coupling is left out, which can move the gradients at and beside Hf and Pt. In our tests it moved some heavy elements' by next to nothing, and Bi's in Bi₂Se₃ by over half.", "We haven't compared a gradient at Pt with measurement, so the known error doesn't cover it."], "caution": "Some of these results are doubtful; see the notes after them.", "structure": {"cell": {"a": 6.302, "b": 4.362, "c": 5.424}, "sites": [["Hf", "4c", 0.1764, 0.25, 0.1441], ["Pt", "4c", 0.045, 0.25, 0.6631]], "relaxed_in": "r²SCAN", "starting_structure": "a calculated one from the Alexandria database"}, "values": {"sites": {"Hf": {"Vzz_1e21_V_per_m2": -13.7, "asymmetry": 0.99, "isotope": "177Hf", "quadrupole_coupling_size_MHz": 1120, "highest_NQR_line_MHz": 215}, "Pt": {"Vzz_1e21_V_per_m2": 32.3, "asymmetry": 0.01, "Vzz_axis": "at 88° to its shortest bond (to Hf)"}}}, "ground_state": {"method": "r²SCAN", "program": "dft", "energy_above_hull_meV_per_atom": 20, "magnetic_order": "none"}, "notes_on_the_results": {"notes": ["Among the atoms of Pt, Vzz lies along 2 different directions.", "By Löwdin's projections in the DFT code, Pt's d orbitals hold 8.86 electrons, and dxy + dx²−y² − (dxz + dyz)/2 − dz² is −0.06, with z along the axis of Vzz. These counts move charge from anions to cations, so they compare only between sites with like neighbours, and to about 0.03 electron. A positive imbalance makes Vzz more positive, but uneven p orbitals, which aren't counted, often outweigh it.", "The gradient at Pt is what is left of large parts that cancel.", "At Hf, a coarser mesh of k-points may change the gradient by up to a quarter, or by 0.04 × 10²¹ V/m² where it is small.", "Where the asymmetry is near 1, Vzz's sign and axis say little.", "The remaining notes are on the crystal's structure and ground state.", "The crystal lies 20 meV per atom above another structure of this formula, one from the Materials Project in space group Cmcm."]}, "run_times": {"this_property": ["r²SCAN single point with electric field gradients (8 atoms, 2,574 k-points): 48 s on 16 vCPUs (Intel Xeon).", "r²SCAN single point with electric field gradients on a coarser k-mesh as a check (8 atoms, 1,260 k-points): 77 s on 4 vCPUs (Intel Xeon).", "r²SCAN single point (8 atoms, 588 k-points): 64 s on 4 vCPUs (Intel Xeon).", "Together these used 22 vCPU-minutes."]}}